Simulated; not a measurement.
{"formula": "TiPdB", "space_group": "Cmcm", "property": "relaxed structure and formation energy", "method": {"name": "r²SCAN", "program": "dft", "known_error": "On alloys and other crystals with few anions or none in our tests, it missed measured formation enthalpies by 0.05 eV per atom and volumes by 1.5% on average. Its competing phases and elements may have used any of our builds. Put on one zero, their energies agreed within 0.13 meV per atom in nine of ten, but about one magnetic run in fifty ended in another state."}, "notes": ["A learned potential took the relaxation's first steps, and DFT finished it. No distortion of lower symmetry was looked for, except any that an order of spins or orbitals brings, so the crystal may be unstable against one.", "The hull is built from a list of measured and predicted phases of these elements, in the same method. Most of those were relaxed by a learned potential and then loosely by DFT, which in a few left the potential's cell as it was.", "In our tests the cohesive energies of 22 transition metals missed by 0.4 eV per atom on average, and a compound carries its elements' errors in proportion.", "The states at the Fermi level are averaged over about 0.1 eV.", "Our list of phases has no other structure of this formula, so none was compared."], "values": {"formation_energy_eV_per_atom": -0.808, "energy_above_hull_meV_per_atom": 75, "cohesive_energy_eV_per_atom": 5.8, "band_gap_eV": 0.0, "states_at_fermi_level_per_eV_per_atom": 0.46, "unenhanced_sommerfeld_coefficient_mJ_per_K2_per_mol_of_atoms": 1.08, "density_g_per_cm3": 7.68, "volume_Å3_per_atom": 11.9, "magnetic_order": "none", "dimensions_of_bonding": 3, "is_polar": false, "nearest_neighbours_Å": {"B–B": 1.75, "Ti–B": 2.34, "Pd–B": 2.36}, "neighbours": {"Ti": "6 B (2 at 2.34 and 4 at 2.36 Å), 5 Pd (4 at 2.68 and 1 at 3.26 Å) and 6 Ti (2 at 2.97, 2 at 3.04 and 2 at 3.21 Å)", "Pd": "1 B at 2.36 Å, 5 Ti (4 at 2.68 and 1 at 3.26 Å) and 8 Pd (4 at 2.81, 2 at 3.04 and 2 at 3.21 Å)", "B": "2 B at 1.75 Å (121° apart), 6 Ti (2 at 2.34 and 4 at 2.36 Å) and 1 Pd at 2.36 Å"}, "lowest_mixture_of_other_formulas": [{"formula": "TiB2", "space_group": "P6/mmm", "share_of_atoms": 0.5, "formation_energy_eV_per_atom": -1.115, "structure_is_from": "the Materials Project"}, {"formula": "TiPd2", "space_group": "Immm", "share_of_atoms": 0.5, "formation_energy_eV_per_atom": -0.649, "structure_is_from": "the Materials Project"}], "energy_above_that_mixture_meV_per_atom": 75}, "structure": {"cell": {"a": 3.209, "b": 14.651, "c": 3.037}, "sites": [["Ti", "4c", 0, 0.087, 0.25], ["Pd", "4c", 0, 0.3095, 0.25], ["B", "4c", 0, 0.4706, 0.25]], "relaxed_in": "r²SCAN", "before_relaxation": {"source": "a calculated one from the Alexandria database", "space_group": "Cmcm", "cell": {"a": 3.223, "b": 14.711, "c": 3.064}, "sites": [["Ti", "4c", 0, 0.0868, 0.25], ["Pd", "4c", 0, 0.3101, 0.25], ["B", "4c", 0, 0.4705, 0.25]]}}, "notes_on_the_results": {"notes": ["The formation energy is relative to ω-Ti (lower in r²SCAN than its usual form), fcc Pd (ferromagnetic in r²SCAN, unlike the real metal; the moments lower that metal by about 10 meV per Pd atom) and α-rhombohedral B.", "No lower state came from starting with parallel or opposed spins."]}, "run_times": {"relaxation_and_ground_state": ["The learned potential PET-MAD, first guess at the structure, which DFT may not use (6 atoms): 12 s on 4 vCPUs (AMD EPYC).", "r²SCAN single point, 7 runs (6 atoms): from 7 s (480 k-points, light settings) to 16 s (480 k-points, spin-polarised, light settings) on 4 vCPUs (AMD EPYC), summing to 79 s.", "r²SCAN single point, 4 runs (12 atoms, 240 k-points, spin-polarised, light settings): 9 to 14 s each on 16 vCPUs (AMD EPYC), summing to 45 s.", "r²SCAN relaxation (6 atoms, 540 k-points, 7 steps): 15 s on 4 vCPUs (AMD EPYC).", "r²SCAN relaxation (6 atoms, 1,200 k-points, 4 steps): 11 s on 16 vCPUs (AMD EPYC).", "r²SCAN single point with band energies (6 atoms, 640 k-points, bands at 484 k-points): 7 s on 16 vCPUs (AMD EPYC).", "Together these used 24 vCPU-minutes."]}}